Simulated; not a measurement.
{"formula": "Tl2ZnSnSe4", "space_group": "I-42m", "property": "spin–orbit splittings at the band edges", "method": {"name": "r²SCAN with spin–orbit coupling", "program": "dft", "known_error": "In our tests on 11 semiconductors with no atom heavier than tellurium, r²SCAN's split-off energies were typically 5% under the measured ones (in Carrier and Wei, arXiv:cond-mat/0403409), while its gaps are usually too narrow, and its spin splittings have had only one test against measurement (Sakano et al., arXiv:1205.3005)."}, "notes": ["The bands, and so the gap, were made self-consistent with spin–orbit coupling, with no atom moved.", "Coordinates of k are in the reciprocal axes of the conventional cell.", "The remaining notes are on the crystal's structure and ground state.", "Without spin–orbit coupling, a narrow gap in r²SCAN+rVV10 of a compound of Sb, Te, Hg or Tl can be too wide as well as too narrow.", "With spin–orbit coupling a gap in r²SCAN+rVV10 is usually too narrow, so it needn't be nearer the real one than the gap without."], "structure": {"cell": {"a": 8.052, "c": 6.609}, "sites": [["Tl", "4c", 0, 0.5, 0], ["Zn", "2a", 0, 0, 0], ["Sn", "2b", 0, 0, 0.5], ["Se", "8i", 0.1679, 0.1679, 0.2448]], "relaxed_in": "r²SCAN+rVV10", "starting_structure": "a calculated one, made by putting other elements into a structure from the Materials Project or the Crystallography Open Database and relaxing it with the learned potential PET-OMat"}, "values": {"r²SCAN_gap_without_the_coupling_eV": 0.81, "r²SCAN_gap_with_the_coupling_eV": 0.6, "valence_top_at": "zone-boundary point k = (1, 0, 0)", "conduction_bottom_at": "near k = (0.99, 0.01, 0)", "valence_spin_splitting_meV": 0, "valence_spin_splitting_coefficient_α_eV_Å": "under 0.05", "conduction_spin_splitting_meV": 5, "conduction_spin_splitting_coefficient_α_eV_Å": 0.2}, "ground_state": {"method": "r²SCAN+rVV10", "program": "dft", "energy_above_hull_meV_per_atom": 0, "magnetic_order": "none"}, "notes_on_the_results": {"notes": ["Without the coupling, neither edge is a threefold level that lies clear of the other bands, so no split-off energy is given.", "Spins at the valence edge: the band's two branches lie within 1 meV of each other. Near the zone-boundary point k = (1, 0, 0) they have no splitting that is linear in k, or one with a coefficient under 0.05 eV Å. The fit gives about 0.009, which is too small to be resolved here.", "Spins at the conduction edge: the band's two branches lie 4.7 meV apart. The edge lies 0.011 Å⁻¹ from the zone-boundary point k = (1, 0, 0), where time reversal makes them meet, and 1.2 meV lower than the band there. Near that point they part by 2αk, with a linear coefficient α of 0.20 eV Å across [0 0 1] and next to nothing along it. The spins turn the opposite way to k as k goes round the point, in Dresselhaus's pattern. Their component along any one axis makes up at most 50% of their squared length, with each direction of k weighted by its splitting squared. Rashba's pattern makes up 0% of the spins' squared length, with the same weights."]}, "run_times": {"this_property": ["r²SCAN single point, 2 runs (8 atoms): 8 s (45 k-points) and 17 s (192 k-points) on 4 vCPUs (Intel Xeon).", "r²SCAN single point with band energies, 2 runs (8 atoms, 5×5×5 k-mesh): 11 s (bands at 3 k-points) and 26 s (bands at 59 k-points) on 4 vCPUs (Intel Xeon).", "r²SCAN+SOC single point with band energies (8 atoms, 4×4×4 k-mesh, with a search for the band edges over many further k-points): 25 s on 16 vCPUs (Intel Xeon).", "Together these used 11 vCPU-minutes."]}}